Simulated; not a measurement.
{"formula": "Er2FeSi2", "space_group": "C2/m", "property": "optical response and colour of a metal", "method": {"name": "r²SCAN", "program": "our DFT code", "known_error": "In our tests on 21 metals, its reflectance near 633 nm missed the measured one by 4 percentage points in the median, but by 19 to 28 in copper, TiN and AuAl₂, and in an earlier test by 38 in VN."}, "notes": ["The spectrum is that of independent particles, without local fields or spin–orbit coupling. The free electrons' damping isn't calculated, but taken as 0.1 eV. The transitions between bands are smeared by 0.1 eV, and their lifetimes, which would smooth peaks and dips, are left out.", "A reflectance is a flat surface's at normal incidence, and the colour is that of its mirror reflection in daylight. They and ε are means over polarisations. The film is free-standing and has that mean ε, and the sunlight is AM1.5G. The sphere is far smaller than the wavelength, and a value for a range is a mean over photon energy.", "These are the figures of the magnetic order that is given, and can change much with that order. The plasma energy and colour can be far off if the moments are false. Its magnetic order, with its orbitals, has less symmetry than the structure, and so adds to any difference between polarisations. Domains, or warmth, would average that part out. The 4f electrons of Er are held in the core, so every transition from or to them is missing.", "The lowest plasmon is taken as the first energy at which ε₁ rises through zero with an ε₂ under 2, or under 5 if that zero is sharp. The strongest peak of energy loss can lie far higher. Over 8 eV ε₁ often grazes zero, so the plasmon can be many eV wide, and another zero could have counted. Its energy hasn't been tested against measurement.", "The remaining notes are on the crystal's structure and ground state.", "Er is calculated as trivalent, with its 4f electrons held in the core, so their moment and levels are left out. Its PAW file is pslibrary's, regenerated with an added f projector that was set by agreement with VASP.", "r²SCAN puts the magnetic metals Cr, Fe and Co too low in energy beside many of their compounds, so one that has been made can seem unstable, most of all where that element is among its competing phases.", "r²SCAN can give a metal moments that are too large, or that the real one lacks, and can choose the wrong order."], "caution": "The crystal's structure or ground state is in some doubt; see the notes after the results.", "structure": {"cell": {"a": 10.373, "b": 4.137, "c": 9.915, "beta": 118.42}, "sites": [["Er", "4i", -0.0023, 0, 0.1723], ["Er", "4i", 0.1884, 0, 0.6077], ["Fe", "4i", 0.2734, 0, 0.1329], ["Si", "4i", 0.3523, 0, 0.9365], ["Si", "4i", 0.4933, 0, 0.621]], "relaxed_in": "r²SCAN", "starting_structure": "a measured one from the Crystallography Open Database"}, "values": {"unscreened_plasma_energy_of_free_electrons_eV": 1.22, "least_unscreened_plasma_energy_over_polarisations_eV": 1.03, "polarisation_of_plasmon_and_onset": "in the direction in which the crystal conducts best", "lowest_plasmon_eV": 16.24, "interband_onset_eV": null, "reflectance_percent": {"450 nm": 43, "550 nm": 46, "633 nm": 50, "650 nm": 50}, "permittivity_at_633_nm": {"ε1": 3.0, "ε2": 18}, "interband_ε2": {"0.5 eV": 40, "0.75 eV": 31, "1 eV": 28, "1.25 eV": 27, "1.5 eV": 21, "2 eV": 18, "3 eV": 12, "5 eV": 9.5}, "colour_CIELAB": {"L*": 74, "a*": 2, "b*": 3, "C*": 4}, "sunlight_absorbed_by_an_opaque_piece_percent": 50, "daylight_through_a_10_nm_film_percent": 29, "width_of_hyperbolic_range_eV": 0.0, "absorption_of_a_small_sphere_in_water_um2_per_um3": {"400 to 700 nm": 16, "700 to 1350 nm": 5.0}, "mean_interband_ε2_from_800_to_2500_nm": 29}, "ground_state": {"method": "r²SCAN", "program": "our DFT code", "energy_above_hull_meV_per_atom": 2, "magnetic_order_without_4f_moments": "antiferromagnetic"}, "notes_on_the_results": {"notes": ["The free electrons' plasma energy is 1.22 eV (1.3 at 42° from b, 1.3 at 61° from c and 1.0 at 32° from a). The plasmon is given for light polarised in the direction in which the crystal conducts best. With the transitions between bands, the lowest plasmon lies at 16.24 eV, where that polarisation's ε₁ rises through zero and ε₂, with the free electrons' part, is 0.28.", "For light polarised in the direction in which the crystal conducts best, the ε₂ of the transitions between bands is already over 1 at 0.3 eV, the lowest energy that is looked at, so no onset is given. A clear window, in which it stays under 1 just above the plasmon, is looked for only where the plasmon lies under 5 eV.", "At 633 nm, depending on the polarisation, the reflectance runs from 49 to 51%, a contrast of 2 points.", "The absorption of a small sphere of it in water has no strong, clear peak between 0.5 and 5 eV, but rises to 48 μm² per μm³ by 5 eV. The sphere's plasmon needs ε₁ near −3.5 and a small ε₂.", "From 5.01 eV to 5.94 eV, ε₁ is negative for one polarisation and positive for another, and that is the widest of several such stretches. But to count as hyperbolic it has to be larger in size than ε₂ in both, and no such range is 0.05 eV wide. Within that stretch it comes nearest at 5.73 eV, where ε is −0.60 + 8.1i at 54° from a and 0.65 + 9.0i nearly perpendicular to the ac plane.", "The remaining notes are on the crystal's structure and ground state.", "In its magnetic order, a distortion shifts atoms by up to 0.03 Å, which is averaged out in the structure that is given."]}, "run_times": {"this_property": ["Our DFT code, r²SCAN single point with independent-particle optics (20 atoms, 288 k-points, 169 empty bands, spin-polarised): 5.5 h on 16 vCPUs (AMD EPYC)."]}}